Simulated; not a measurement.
{"formula": "Ca3Al4Si2", "space_group": "P-62m", "property": "Bader charges", "method": {"name": "r²SCAN, with Bader's analysis of the density", "program": "our DFT code", "known_error": "In our tests on over 100 crystals, our DFT code's and VASP's mean charges of an element differed by 0.01 e in the median, and by about 0.3 e at most, in perchlorates, where our DFT code's match a calculation with all the electrons."}, "notes": ["Sites are numbered by element in the order of the structure's list, and are given only where an element's atoms differ by 0.05 e or more.", "A Bader charge is not an oxidation state: in a salt it's usually smaller, and in an alloy it also counts how the atoms share the space.", "Our own script averages the atoms' charges, and gives any maximum of the density on a bond between two like atoms of a non-metal or metalloid to those atoms.", "Electrons between the atoms, as in an electride, count as an atom's unless the density has a maximum there."], "structure": {"cell": {"a": 7.002, "c": 4.424}, "sites": [["Ca", "3f", 0.4233, 0, 0], ["Al", "1a", 0, 0, 0], ["Al", "3g", 0.7545, 0, 0.5], ["Si", "2d", "1/3", "2/3", 0.5]], "relaxed_in": "r²SCAN", "starting_structure": "a calculated one from the Alexandria database"}, "values": {"mean_charges_e": {"Ca": 1.31, "Al": 0.1, "Si": -2.16}, "charges_of_unlike_sites_e": {"Al1": -0.66, "Al2": 0.35}, "mean_basin_volumes_Å3": {"Ca": 13.8, "Al": 19.7, "Si": 33.9}}, "ground_state": {"method": "r²SCAN", "program": "our DFT code", "energy_above_hull_meV_per_atom": 22, "magnetic_order": "none"}, "run_times": {"this_property": ["Our DFT code, r²SCAN single point with Bader charges (9 atoms, 539 k-points): 14 s on 4 vCPUs (AMD EPYC)."]}}